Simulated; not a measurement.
{"formula": "MgIn2SnAs4", "space_group": "I-42m", "property": "Seebeck coefficient against doping and temperature", "of": {"carriers": "holes"}, "method": {"name": "Boltzmann equation at a constant relaxation time, on r²SCAN's bands with spin–orbit coupling and without rVV10", "program": "The DFT code and BoltzTraP2 26.3.1", "known_error": "In our tests on 18 doped crystals with gaps under 1 eV in r²SCAN, it missed 76 measured coefficients by 24 μV/K in the median, and nine in ten by under 100."}, "notes": ["BoltzTraP2 interpolated the bands from 153 k-points that symmetry leaves distinct, and misses further points near the edges by about 1 meV.", "The undoped values hang on the gap, and the coefficient above all on the assumption that electrons and holes have the same relaxation time. At 300 and 600 K they hold only for a perfect crystal, since a real one's defects can outnumber so few carriers. At 300 K the coefficient can be tens of μV/K off, since the sums count no state over 18 kT from the Fermi level.", "Each mass is that of one parabolic band with as many holes and the same conductivity or Seebeck coefficient. Those are of the holes alone, and count the undoped crystal's own among them.", "The values without an axis are for grains of all orientations side by side.", "While one sign of carrier conducts, the coefficient depends on how the relaxation time changes with energy, and not on its length. The second set of values has scattering in proportion to the density of states, which in doped crystals missed measurements by more, nearly always falling short, and sometimes had the wrong sign.", "Doping only moves the Fermi level in the static crystal's bands, which is crude at 10²¹ per cm³. Phonon drag and polarons are left out, and whether the crystal can be so doped or so heated isn't calculated."], "caution": "Some of these results are doubtful; see the notes after them.", "values": {"net_doping_per_cm3": [1e+18, 1e+19, 1e+20, 1e+21], "seebeck_coefficient_microvolt_per_K": {"300 K": [472, 279, 119, 46], "600 K": [573, 389, 208, 87], "900 K": [95, 445, 271, 120]}, "seebeck_coefficient_with_scattering_by_density_of_states_microvolt_per_K": {"300 K": [397, 211, 66, 20], "600 K": [78, 302, 133, 40], "900 K": [-351, -63, 178, 60]}, "seebeck_coefficient_by_axis_microvolt_per_K": {"a": {"300 K": [472, 279, 118, 46], "600 K": [573, 388, 207, 87], "900 K": [85, 444, 270, 120]}, "c": {"300 K": [472, 280, 120, 46], "600 K": [574, 389, 208, 87], "900 K": [114, 446, 271, 122]}}, "conductivity_over_relaxation_time_1e18_per_ohm_m_s": {"300 K": [0.051, 0.51, 4.8, 41], "600 K": [0.048, 0.47, 4.5, 41], "900 K": [0.1, 0.45, 4.3, 40]}, "conductivity_over_relaxation_time_by_axis_1e18_per_ohm_m_s": {"a": {"300 K": [0.051, 0.51, 4.7, 41], "600 K": [0.047, 0.46, 4.5, 40], "900 K": [0.1, 0.44, 4.3, 39]}, "c": {"300 K": [0.052, 0.52, 4.9, 42], "600 K": [0.049, 0.48, 4.7, 42], "900 K": [0.1, 0.46, 4.5, 41]}}, "undoped_seebeck_coefficient_microvolt_per_K": {"300 K": -761, "600 K": -361, "900 K": -229}, "undoped_seebeck_coefficient_with_scattering_by_density_of_states_microvolt_per_K": {"300 K": -922, "600 K": -442, "900 K": -281}, "undoped_seebeck_coefficient_by_axis_microvolt_per_K": {"a": {"300 K": -766, "600 K": -366, "900 K": -234}, "c": {"300 K": -749, "600 K": -352, "900 K": -220}}, "undoped_conductivity_over_relaxation_time_1e18_per_ohm_m_s": {"300 K": 2e-05, "600 K": 0.014, "900 K": 0.16}, "undoped_conductivity_over_relaxation_time_by_axis_1e18_per_ohm_m_s": {"a": {"300 K": 2e-05, "600 K": 0.014, "900 K": 0.16}, "c": {"300 K": 1.9e-05, "600 K": 0.014, "900 K": 0.15}}, "undoped_carriers_of_each_sign_per_cm3": {"300 K": 39000000000000.0, "600 K": 3.2e+16, "900 K": 4.3e+17}, "fermi_level_below_the_valence_band_top_eV": {"300 K": [-0.07, -0.01, 0.09, 0.31], "600 K": [-0.21, -0.09, 0.05, 0.3], "900 K": [-0.36, -0.19, 0.0, 0.28]}, "conductivity_mass_in_electron_masses": {"300 K": [0.55, 0.55, 0.59, 0.68], "600 K": [0.6, 0.6, 0.62, 0.69], "900 K": [0.64, 0.64, 0.65, 0.71]}, "seebeck_mass_in_electron_masses": {"300 K": [0.85, 0.86, 0.96, 1.5], "600 K": [1.0, 1.0, 1.1, 1.5], "900 K": [1.2, 1.2, 1.2, 1.5]}, "highest_power_factor_over_relaxation_time_1e10_W_per_m_K2_s": {"300 K": 8.8, "600 K": 31, "900 K": 58}, "doping_at_that_power_factor_per_cm3": {"300 K": 1e+21, "600 K": 1e+21, "900 K": 1e+21}, "seebeck_coefficient_at_that_power_factor_microvolt_per_K": {"300 K": 46, "600 K": 87, "900 K": 120}, "with_a_coefficient_of_at_least_100_microvolt_per_K": {"highest_power_factor_over_relaxation_time_1e10_W_per_m_K2_s": {"300 K": 6.9, "600 K": 30}, "doping_at_that_power_factor_per_cm3": {"300 K": 1e+20, "600 K": 7e+20}, "seebeck_coefficient_at_that_power_factor_microvolt_per_K": {"300 K": 100, "600 K": 101}}, "gap_of_these_bands_eV": 0.57}, "structure": {"cell": {"a": 6.075, "c": 12.02}, "sites": [["Mg", "2a", 0, 0, 0], ["In", "4d", 0, 0.5, 0.25], ["Sn", "2b", 0, 0, 0.5], ["As", "8i", 0.2493, 0.2493, 0.1229]], "relaxed_in": "r²SCAN+rVV10", "starting_structure": "a calculated one, made by putting other elements into a structure from the Materials Project or the Crystallography Open Database and relaxing it with the learned potential PET-OMat"}, "ground_state": {"method": "r²SCAN+rVV10", "program": "dft", "energy_above_hull_meV_per_atom": 0, "magnetic_order": "none"}, "notes_on_the_results": {"notes": ["The undoped crystal's own electrons and holes change the coefficient by 10 μV/K or more up to 10¹⁸ per cm³ at 600 K and up to 10¹⁹ at 900 K, and the second set's often at heavier doping and lower temperature too. Those values hang on the gap, and on giving electrons and holes the same relaxation time. r²SCAN usually makes a gap too narrow. HSE06 gives these bands a gap of 0.85 eV.", "The bands have a gap of 0.57 eV, against a gap of 0.66 eV without spin–orbit coupling.", "Within 0.3 eV of their top, the valence bands have maxima at Γ (one valley, shared by 2 bands).", "The highest power factor is sought among the dopings of 10¹⁷ to 10²¹ per cm³ that give the coefficient the carriers' own sign, and leave the Fermi level within 0.5 eV of the gap. At 300, 600 and 900 K it is still rising at one of those limits. At 300 and 600 K its coefficient is under 100 μV/K in size, so the carriers' own conduction of heat would leave a poor thermoelectric.", "The remaining notes are on the crystal's structure and ground state.", "At its size, the gap in r²SCAN+rVV10 is typically 20 to 40% too narrow, by our tests, and can be under half the real one."]}, "run_times": {"this_property": ["r²SCAN single point, 2 runs (8 atoms): 7 s (75 k-points) and 7 s (200 k-points) on 4 vCPUs.", "r²SCAN single point with band energies, 2 runs (8 atoms, 5×5×5 k-mesh): 8 s (bands at 3 k-points) and 20 s (bands at 70 k-points) on 4 vCPUs.", "r²SCAN+SOC single point with band energies, 4 runs (8 atoms, 75 k-points): from 12 s (bands at 16 k-points) to 37 s (bands at 84 k-points) on 16 vCPUs (AMD EPYC), summing to 90 s.", "BoltzTraP2, band interpolation and Boltzmann transport (8 atoms, 12 bands, 153 irreducible k-points): 11 s on 4 vCPUs (AMD EPYC).", "BoltzTraP2, band interpolation and search for valleys (8 atoms, 12 bands, 153 irreducible k-points): 10 s on 4 vCPUs (AMD EPYC).", "Together these used 28 vCPU-minutes."]}}